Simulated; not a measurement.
{"formula": "Cs", "space_group": "Im-3m", "property": "surface energy and work function", "of": {"face": "(1 1 0)", "termination": "half a plane of Cs, with Cs at 4.44 Å beneath it as cut"}, "method": {"name": "r²SCAN on a slab", "program": "dft", "known_error": "In our r²SCAN tests, work functions were 0.2 eV too low on average and up to 0.7 (37 faces of 16 crystals), and five elements' mean surface energies within 21% of measurement; compounds' are untested."}, "notes": ["The surface stress is rough: in our test on one face of a metal, it went from 0.8 to 1.9 N/m with the mesh and the thickness.", "The cut leaves half of one plane on each side, and a face that ends in a whole plane can have very different values. The measurements needn't be of this ending.", "The cut breaks 10.8 Cs–Cs (5.43 Å) bonds per nm², for the two new faces together.", "The slab is bare and stoichiometric. A learned potential (PET-OMat) chose its cut and starting positions, from which r²SCAN relaxed it, with its middle held. A reconstruction may have been missed, and no other thickness was tried."], "caution": "Some of these results are doubtful; see the notes after them.", "structure": {"cell": {"a": 6.276}, "sites": [["Cs", "2a", 0, 0, 0]], "relaxed_in": "r²SCAN", "starting_structure": "a measured one from the Crystallography Open Database", "slab": {"atoms": 8, "thickness_A": 17.8, "surface_cell": {"a": 5.43, "b": 10.41, "gamma": 100.0}}}, "values": {"surface_energy_J_per_m2": 0.11, "work_function_eV": 1.89, "tensile_surface_stress_averaged_over_directions_N_per_m": 0.0, "outer_atoms_move_out_from_slab_middle_A": {"Cs": -0.11}}, "measured": ["The measured work function is 1.92 eV, at 300 K, by Fowler's photoelectric method, on a polycrystal (Alchagirov et al., 2006).", "A measured value depends on the face, and on how clean and flat the surface was.", "Measured: work function 2.18 eV (bcc, single crystal, (110) face)."], "ground_state": {"method": "r²SCAN", "program": "dft", "energy_above_hull_meV_per_atom": 0, "magnetic_order": "none"}, "notes_on_the_results": {"notes": ["The surface energy is so low that long-range dispersion forces, which r²SCAN lacks, may add much to it.", "The atoms of so soft a crystal can stay where the learned potential left them, with forces under the limit, so the outer atoms' moves are unsure.", "Another cut of this face gives 0.069 J/m².", "The remaining notes are on the crystal's structure and ground state.", "Its volume ends 11% larger than in the measured structure from which it began, which is beyond the usual error."]}, "run_times": {"this_property": ["The learned potential PET-OMat, first guess at the structure, which DFT may not use (1 atom): 8 s on 4 vCPUs (AMD EPYC).", "The learned potential PET-OMat, screening and relaxations of candidate slabs, 3 runs (at most 112 atoms): from 20 s (1 face) to 31 s (7 faces) on 16 vCPUs (AMD EPYC), summing to 75 s.", "r²SCAN relaxation in a fixed cell, 2 runs (cell with vacuum, 2 steps): 28 s (4 atoms, 49 k-points) and 30 s (5 atoms, 36 k-points) on 4 vCPUs (Intel Xeon).", "r²SCAN relaxation in a fixed cell, 4 runs (cell with vacuum): from 16 s (6 atoms, 35 k-points, 2 steps) to 34 s (10 atoms, 18 k-points, 5 steps) on 16 vCPUs, summing to 96 s.", "r²SCAN single point, 7 runs: from 16 s (1 atom, 1,701 k-points) to 73 s (1 atom, 1,820 k-points) on 4 vCPUs, summing to 4.5 min.", "r²SCAN single point, 5 runs: from 7 s (6 atoms, 70 k-points, cell with vacuum) to 17 s (12 atoms, 40 k-points, cell with vacuum) on 16 vCPUs (AMD EPYC), summing to 65 s.", "Together these used 85 vCPU-minutes.", "These runs were for 6 cuts of its faces together."]}}